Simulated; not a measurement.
{"formula": "C5H5AgClN3O3", "space_group": "P2_12_12", "property": "Bader charges", "method": {"name": "r²SCAN+rVV10, with Bader's analysis of the density", "program": "our DFT code", "known_error": "In our tests on over 100 crystals, our DFT code's and VASP's mean charges of an element differed by 0.01 e in the median, and by about 0.3 e at most, in perchlorates, where our DFT code's match a calculation with all the electrons."}, "notes": ["Sites are numbered by element in the order of the structure's list, and are given only where an element's atoms differ by 0.05 e or more.", "A Bader charge is not an oxidation state: in a salt it's usually smaller, and in an alloy it also counts how the atoms share the space.", "Our own script averages the atoms' charges, and gives any maximum of the density on a bond between two like atoms of a non-metal or metalloid to those atoms.", "The remaining notes are on the crystal's structure and ground state.", "r²SCAN+rVV10 puts Cu's and Ag's filled d levels too high, so such a compound's gap is typically 0.6 to 1.1 eV too narrow, and can close."], "structure": {"cell": {"a": 7.677, "b": 13.062, "c": 8.171}, "sites": [["Ag", "4c", 0.1007, 0.2337, 0.2965], ["C", "4c", 0.085, 0.6528, 0.009], ["C", "4c", 0.1618, 0.5817, 0.2548], ["C", "4c", 0.1869, 0.5847, 0.9178], ["C", "4c", 0.2238, 0.0101, 0.9927], ["C", "4c", 0.2357, 0.0094, 0.8235], ["O", "4c", 0.1268, 0.3969, 0.5315], ["O", "4c", 0.1245, 0.9058, 0.3423], ["O", "4c", 0.1791, 0.7773, 0.5021], ["N", "4c", 0.0718, 0.6521, 0.1702], ["N", "4c", 0.2061, 0.5954, 0.7494], ["N", "4c", 0.2272, 0.86, 0.4376], ["H", "4c", 0.0949, 0.6162, 0.6902], ["H", "4c", 0.1461, 0.5834, 0.3861], ["H", "4c", 0.1465, 0.9537, 0.0575], ["H", "4c", 0.1678, 0.9517, 0.7526], ["H", "4c", 0.2599, 0.5314, 0.698], ["Cl", "4c", 0.0298, 0.2536, 0.9042]], "relaxed_in": "r²SCAN+rVV10", "starting_structure": "a measured one from the Crystallography Open Database"}, "values": {"mean_charges_e": {"Ag": 0.67, "C": 0.34, "O": -0.57, "N": -0.55, "H": 0.25, "Cl": -0.23}, "charges_of_unlike_sites_e": {"C1": 0.71, "C2": 0.53, "C3": 0.47, "C4": -0.02, "C5": -0.01, "N1": -1.3, "N2": -1.22, "N3": 0.87, "H1": 0.46, "H2": 0.11, "H3": 0.1, "H4": 0.08, "H5": 0.49}, "mean_basin_volumes_Å3": {"Ag": 21.1, "C": 9.5, "O": 15.2, "N": 10.8, "H": 4.9, "Cl": 29.1}}, "ground_state": {"method": "r²SCAN+rVV10", "program": "our DFT code", "energy_above_hull_meV_per_atom": 459, "magnetic_order": "none"}, "notes_on_the_results": {"notes": ["The basins leave out 2% of the cell, where the density is under 0.001 electrons per bohr³.", "The remaining notes are on the crystal's structure and ground state.", "Its volume ends 5% smaller than in the measured structure from which it began. The calculation leaves out thermal and zero-point expansion."]}, "run_times": {"this_property": ["Our DFT code, r²SCAN+rVV10 single point with Bader charges (72 atoms, 75 k-points): 68 s on 16 vCPUs (AMD EPYC)."]}}